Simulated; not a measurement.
{"formula": "Ta3V3Sb2", "space_group": "R32", "property": "optical response and colour of a metal", "method": {"name": "r²SCAN", "program": "dft", "known_error": "In our tests on 21 metals, its reflectance near 633 nm missed the measured one by 4 percentage points in the median, but by 19 to 28 in copper, TiN and AuAl₂, and in an earlier test by 38 in VN."}, "notes": ["The spectrum is that of independent particles, without local fields or spin–orbit coupling. The free electrons' damping isn't calculated, but taken as 0.1 eV. The transitions between bands are smeared by 0.1 eV, and their lifetimes, which would smooth peaks and dips, are left out.", "A reflectance is a flat surface's at normal incidence, and the colour is that of its mirror reflection in daylight. They and ε are means over polarisations. The film is free-standing and has that mean ε, and the sunlight is AM1.5G. The sphere is far smaller than the wavelength, and a value for a range is a mean over photon energy.", "The lowest plasmon is taken as the first energy at which ε₁ rises through zero with an ε₂ under 2, or under 5 if that zero is sharp. The strongest peak of energy loss can lie far higher. Over 8 eV ε₁ often grazes zero, so the plasmon can be many eV wide, and another zero could have counted. Its energy hasn't been tested against measurement."], "structure": {"cell": {"a": 7.242, "c": 8.785}, "sites": [["Ta", "9d", 0.2449, 0, 0], ["V", "9e", 0.7406, 0, 0.5], ["Sb", "6c", 0, 0, 0.2623]], "relaxed_in": "r²SCAN", "starting_structure": "a calculated one from the Open Quantum Materials Database"}, "values": {"unscreened_plasma_energy_of_free_electrons_eV": 1.96, "polarisation_of_plasmon_and_onset": "none, as they are those of the mean ε", "lowest_plasmon_eV": 20.31, "interband_onset_eV": null, "reflectance_percent": {"450 nm": 55, "550 nm": 57, "633 nm": 60, "650 nm": 60}, "permittivity_at_633_nm": {"ε1": 1.4, "ε2": 31}, "interband_ε2": {"0.5 eV": 79, "0.75 eV": 50, "1 eV": 37, "1.25 eV": 36, "1.5 eV": 35, "2 eV": 30, "3 eV": 17, "5 eV": 9.6}, "colour_CIELAB": {"L*": 81, "a*": 1, "b*": 2, "C*": 2}, "sunlight_absorbed_by_an_opaque_piece_percent": 41, "daylight_through_a_10_nm_film_percent": 17, "width_of_hyperbolic_range_eV": 0.0, "absorption_of_a_small_sphere_in_water_um2_per_um3": {"400 to 700 nm": 12, "700 to 1350 nm": 3.6}, "mean_interband_ε2_from_800_to_2500_nm": 44}, "ground_state": {"method": "r²SCAN", "program": "dft", "energy_above_hull_meV_per_atom": 25, "magnetic_order": "none"}, "notes_on_the_results": {"notes": ["The free electrons' plasma energy is 1.96 eV (1.9 across c and 2.0 along c). The mean ε₁ first rises through zero at 0.47 eV, but with an ε₂ of 86 that is too damped to count as a plasmon. The lowest zero that is sharp, or has little loss, is the plasmon at 20.31 eV.", "The mean ε₂ of the transitions between bands is already over 1 at 0.3 eV, the lowest energy that is looked at, so no onset is given. A clear window, in which it stays under 1 just above the plasmon, is looked for only where the plasmon lies under 5 eV.", "The absorption of a small sphere of it in water has no strong, clear peak between 0.5 and 5 eV, but rises to 53 μm² per μm³ by 5 eV. The sphere's plasmon needs ε₁ near −3.5 and a small ε₂.", "From 5.34 eV to 5.93 eV, ε₁ is negative for one polarisation and positive for another, and that is the widest of several such stretches. But to count as hyperbolic it has to be larger in size than ε₂ in both, and no such range is 0.05 eV wide. Within that stretch it comes nearest at 5.84 eV, where ε is −0.54 + 7.6i across c and 0.60 + 8.1i along c."]}, "run_times": {"this_property": ["r²SCAN single point with independent-particle optics (8 atoms, 500 k-points, 127 bands, k·p interpolation between the k-points): 86 s on 4 vCPUs (AMD EPYC)."]}}